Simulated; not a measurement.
{"formula": "Sr3Ni2Ir7", "space_group": "R-3m", "property": "relaxed structure and formation energy", "method": {"name": "r²SCAN", "program": "our DFT code", "known_error": "On alloys and other crystals with few anions or none in our tests, it missed measured formation enthalpies by 0.05 eV per atom and volumes by 1.5% on average. Its competing phases and elements may have used any of our builds. Put on one zero, their energies agreed within 0.13 meV per atom in nine of ten, but about one magnetic run in fifty ended in another state."}, "notes": ["A learned potential took the relaxation's first steps, and DFT finished it. No distortion of lower symmetry was looked for, except any that an order of spins or orbitals brings, so the crystal may be unstable against one.", "The values with spin–orbit coupling rest on a further run, with no atom moved. All the others leave it out. In our tests on six compounds, our DFT code and VASP differed by 0.01 eV per atom on average in the coupling's effect on the formation energy.", "The hull is built from a list of measured and predicted phases of these elements, in the same method. Most of those were relaxed by a learned potential and then loosely by DFT, which in a few left the potential's cell as it was.", "In our tests the cohesive energies of 22 transition metals missed by 0.4 eV per atom on average, and a compound carries its elements' errors in proportion.", "The states at the Fermi level are averaged over about 0.1 eV.", "A label such as Sr1 counts that element's sites, in the structure's order.", "The formation energy is relative to fcc Sr (ferromagnetic in r²SCAN, unlike the real metal; the moments lower that metal by about 8 meV per Sr atom), ferromagnetic fcc Ni and fcc Ir.", "Our list of phases has no other structure of this formula, so none was compared."], "values": {"formation_energy_eV_per_atom": -0.248, "energy_above_hull_meV_per_atom": 39, "cohesive_energy_eV_per_atom": 5.63, "band_gap_eV": 0.0, "states_at_fermi_level_per_eV_per_atom": 0.82, "unenhanced_sommerfeld_coefficient_mJ_per_K2_per_mol_of_atoms": 1.93, "density_g_per_cm3": 13.54, "volume_Å3_per_atom": 17.64, "magnetic_order": "none", "formation_energy_with_spin_orbit_eV_per_atom": -0.259, "band_gap_with_spin_orbit_eV": 0.0, "states_at_fermi_level_with_spin_orbit_per_eV_per_atom": 0.92, "dimensions_of_bonding": 3, "is_polar": false, "nearest_neighbours_Å": {"Ni–Ir": 2.5, "Ir–Ir": 2.66, "Sr–Ni": 3.09, "Sr–Ir": 3.14}, "neighbours": {"Sr1": "6 Ni at 3.09 Å, 12 Ir at 3.33 Å and 2 Sr at 3.60 Å", "Sr2": "12 Ir (6 at 3.14, 3 at 3.16 and 3 at 3.32 Å) and 4 Sr (3 at 3.36 and 1 at 3.60 Å)", "Ni": "6 Ir (3 at 2.50 and 3 at 2.52 Å), 3 Sr at 3.09 Å and 3 Ni at 3.10 Å", "Ir1": "6 Ir at 2.75 Å and 6 Sr at 3.16 Å [icosahedron]", "Ir2": "2 Ni at 2.50 and 2.52 Å, 5 Ir (2 at 2.66, 2 at 2.70 and 1 at 2.75 Å) and 5 Sr (2 at 3.14, 1 at 3.32 and 2 at 3.33 Å) [icosahedron]"}, "lowest_mixture_of_other_formulas": [{"formula": "SrIr2", "space_group": "P4_132", "share_of_atoms": 0.75, "formation_energy_eV_per_atom": -0.379, "structure_is_from": "our own calculations"}, {"formula": "NiIr", "space_group": "I4_1/amd", "share_of_atoms": 0.167, "formation_energy_eV_per_atom": -0.021, "structure_is_from": "Alexandria"}, {"formula": "Ni", "share_of_atoms": 0.083}], "energy_above_that_mixture_meV_per_atom": 39}, "structure": {"cell": {"a": 5.361, "c": 25.512}, "sites": [["Sr", "3a", 0, 0, 0], ["Sr", "6c", 0, 0, 0.1412], ["Ni", "6c", 0, 0, 0.3325], ["Ir", "3b", 0, 0, 0.5], ["Ir", "18h", 0.1654, 0.8346, 0.4106]], "relaxed_in": "r²SCAN", "before_relaxation": {"source": "a guess, made by putting other elements into another crystal's structure, and relaxing or resizing it with learned potentials", "space_group": "R-3m", "cell": {"a": 5.371, "c": 25.552}, "sites": [["Sr", "3a", 0, 0, 0], ["Sr", "6c", 0, 0, 0.1419], ["Ni", "6c", 0, 0, 0.3321], ["Ir", "3b", 0, 0, 0.5], ["Ir", "18h", 0.1657, 0.8343, 0.4107]]}}, "notes_on_the_results": {"notes": ["The relaxed crystal is itself among the listed phases, one built by analogy with a form of Tm₃Ni₂Ir₇.", "No lower state came from starting with parallel or opposed spins."]}, "run_times": {"relaxation_and_ground_state": ["The learned potential PET-OMat, first guess at the structure, which DFT may not use (12 atoms): 13 s on 4 vCPUs (AMD EPYC).", "Our DFT code, r²SCAN single point, 12 runs (12 atoms): from 12 s (49 k-points, spin-polarised) to 41 s (196 k-points, spin-polarised, light settings) on 4 vCPUs (AMD EPYC), summing to 4.3 min.", "Our DFT code, r²SCAN single point, 4 runs (spin-polarised, light settings): from 20 s (24 atoms, 98 k-points) to 25 s (24 atoms, 100 k-points) on 16 vCPUs (AMD EPYC), summing to 95 s.", "Our DFT code, r²SCAN relaxation (12 atoms, 196 k-points, 5 steps): 11 s on 16 vCPUs (AMD EPYC).", "Our DFT code, r²SCAN single point with band energies (12 atoms, 242 k-points, bands at 150 k-points): 16 s on 16 vCPUs (AMD EPYC).", "Our DFT code, r²SCAN single point with density of states (12 atoms, 108 k-points, 864-point k-mesh for the density of states): 10 s on 16 vCPUs (AMD EPYC).", "Our DFT code, r²SCAN+SOC single point with density of states (12 atoms, 108 k-points, 864-point k-mesh for the density of states): 30 s on 16 vCPUs (AMD EPYC).", "Together these used 61 vCPU-minutes."]}}